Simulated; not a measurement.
{"series": "on bare AlN(10-10): HY dissociates at a bond to H", "what_changes": "the molecule HY", "about": "These values are gathered from the members' own records, and the series may have further members that aren't given here. A pair of members is compared in the methods that have both. The methods disagree on it if two put it in opposite orders, each by more than any stated margin, and it's otherwise too close to tell if one is within that margin. Signs are counted likewise. A percentage is null where the mean size is within the margin. Agreement between methods doesn't show that they're right.", "quantities": [{"quantity": "the barrier from the lowest earlier minimum on the surface to the saddle, in eV", "methods_and_checks": ["Plane-wave PAW DFT on slabs in the DFT code, with no zero-point terms. A learned potential proposed the structures, r²SCAN+rVV10 converged them, and any other method is a single point on those. This sort of step missed our check against measurements. Against 2 measured activation energies of water's and methanol's sticking on Si(001), with zero-point terms added, r²SCAN+rVV10 was off by 0.45 eV on average (123% of their mean size), and too low in each. On the same structures the error was 0.27 eV (74%) in HSE06-D3(BJ), 0.33 eV (92%) in rev-vdW-DF2, 0.15 eV (40%) in RPBE. An apparent activation energy of sticking is only a rough measure of the saddle's energy from the gas. No precursor was checked. RPBE has no dispersion term, so can put a state that dispersion binds, as it does a large adsorbed molecule, far too high. The methods' agreement is therefore also counted without it."], "members": [{"member": "H₂", "r²SCAN+rVV10": 0.02, "HSE06-D3(BJ)": 0.03, "rev-vdW-DF2": 0.02, "RPBE": 0.05, "ωB97M-V": 0.12}, {"member": "MeOH", "r²SCAN+rVV10": 0.08, "HSE06-D3(BJ)": 0.08, "rev-vdW-DF2": 0.06, "RPBE": 0.07, "ωB97M-V": 0.15}, {"member": "N₂H₄", "r²SCAN+rVV10": 0.07, "HSE06-D3(BJ)": 0.09, "rev-vdW-DF2": 0.06, "RPBE": 0.06, "ωB97M-V": 0.14}], "agreement": {"margin": 0.03, "all methods but RPBE": {"on_each_member's_sign": {"agree": 2, "disagree": 0, "too_close_to_tell": 1}, "on_each_pair's_order": {"agree": 0, "disagree": 0, "too_close_to_tell": 3}}, "all methods": {"on_each_member's_sign": {"agree": 2, "disagree": 0, "too_close_to_tell": 1}, "on_each_pair's_order": {"agree": 0, "disagree": 0, "too_close_to_tell": 3}}, "HSE06-D3(BJ) against r²SCAN+rVV10": {"on_each_member's_sign": {"agree": 2, "disagree": 0, "too_close_to_tell": 1}, "on_each_pair's_order": {"agree": 2, "disagree": 0, "too_close_to_tell": 1}, "mean_difference": 0.01, "mean_absolute_difference_as_percent_of_the_mean_size": 17.6, "mean_absolute_difference_in_changes_between_members_as_percent_of_their_mean_size": 33.3}, "rev-vdW-DF2 against r²SCAN+rVV10": {"on_each_member's_sign": {"agree": 2, "disagree": 0, "too_close_to_tell": 1}, "on_each_pair's_order": {"agree": 2, "disagree": 0, "too_close_to_tell": 1}, "mean_difference": -0.01, "mean_absolute_difference_as_percent_of_the_mean_size": 17.6, "mean_absolute_difference_in_changes_between_members_as_percent_of_their_mean_size": 33.3}, "ωB97M-V against r²SCAN+rVV10": {"on_each_member's_sign": {"agree": 2, "disagree": 0, "too_close_to_tell": 1}, "on_each_pair's_order": {"agree": 0, "disagree": 0, "too_close_to_tell": 3}, "mean_difference": 0.08, "mean_absolute_difference_as_percent_of_the_mean_size": 141.2, "mean_absolute_difference_in_changes_between_members_as_percent_of_their_mean_size": 50.0}, "RPBE against r²SCAN+rVV10": {"on_each_member's_sign": {"agree": 2, "disagree": 0, "too_close_to_tell": 1}, "on_each_pair's_order": {"agree": 0, "disagree": 0, "too_close_to_tell": 3}, "mean_difference": 0.00333, "mean_absolute_difference_as_percent_of_the_mean_size": 29.4, "mean_absolute_difference_in_changes_between_members_as_percent_of_their_mean_size": 66.7}}}, {"quantity": "the largest rise on the whole way from the reactants to the products, any desorption included, in eV", "methods_and_checks": ["Plane-wave PAW DFT on slabs in the DFT code, with no zero-point terms. A learned potential proposed the structures, r²SCAN+rVV10 converged them, and any other method is a single point on those. This sort of step missed our check against measurements. Against 2 measured activation energies of water's and methanol's sticking on Si(001), with zero-point terms added, r²SCAN+rVV10 was off by 0.45 eV on average (123% of their mean size), and too low in each. On the same structures the error was 0.27 eV (74%) in HSE06-D3(BJ), 0.33 eV (92%) in rev-vdW-DF2, 0.15 eV (40%) in RPBE. An apparent activation energy of sticking is only a rough measure of the saddle's energy from the gas. No precursor was checked. RPBE has no dispersion term, so can put a state that dispersion binds, as it does a large adsorbed molecule, far too high. The methods' agreement is therefore also counted without it."], "members": [{"member": "H₂", "r²SCAN+rVV10": 0.02, "HSE06-D3(BJ)": 0.03, "rev-vdW-DF2": 0.02, "RPBE": 0.05, "ωB97M-V": 0.12}, {"member": "MeOH", "r²SCAN+rVV10": 0.08, "HSE06-D3(BJ)": 0.08, "rev-vdW-DF2": 0.06, "RPBE": 0.07, "ωB97M-V": 0.15}, {"member": "N₂H₄", "r²SCAN+rVV10": 0.07, "HSE06-D3(BJ)": 0.09, "rev-vdW-DF2": 0.06, "RPBE": 0.06, "ωB97M-V": 0.14}], "agreement": {"margin": 0.03, "all methods but RPBE": {"on_each_member's_sign": {"agree": 2, "disagree": 0, "too_close_to_tell": 1}, "on_each_pair's_order": {"agree": 0, "disagree": 0, "too_close_to_tell": 3}}, "all methods": {"on_each_member's_sign": {"agree": 2, "disagree": 0, "too_close_to_tell": 1}, "on_each_pair's_order": {"agree": 0, "disagree": 0, "too_close_to_tell": 3}}, "HSE06-D3(BJ) against r²SCAN+rVV10": {"on_each_member's_sign": {"agree": 2, "disagree": 0, "too_close_to_tell": 1}, "on_each_pair's_order": {"agree": 2, "disagree": 0, "too_close_to_tell": 1}, "mean_difference": 0.01, "mean_absolute_difference_as_percent_of_the_mean_size": 17.6, "mean_absolute_difference_in_changes_between_members_as_percent_of_their_mean_size": 33.3}, "rev-vdW-DF2 against r²SCAN+rVV10": {"on_each_member's_sign": {"agree": 2, "disagree": 0, "too_close_to_tell": 1}, "on_each_pair's_order": {"agree": 2, "disagree": 0, "too_close_to_tell": 1}, "mean_difference": -0.01, "mean_absolute_difference_as_percent_of_the_mean_size": 17.6, "mean_absolute_difference_in_changes_between_members_as_percent_of_their_mean_size": 33.3}, "ωB97M-V against r²SCAN+rVV10": {"on_each_member's_sign": {"agree": 2, "disagree": 0, "too_close_to_tell": 1}, "on_each_pair's_order": {"agree": 0, "disagree": 0, "too_close_to_tell": 3}, "mean_difference": 0.08, "mean_absolute_difference_as_percent_of_the_mean_size": 141.2, "mean_absolute_difference_in_changes_between_members_as_percent_of_their_mean_size": 50.0}, "RPBE against r²SCAN+rVV10": {"on_each_member's_sign": {"agree": 2, "disagree": 0, "too_close_to_tell": 1}, "on_each_pair's_order": {"agree": 0, "disagree": 0, "too_close_to_tell": 3}, "mean_difference": 0.00333, "mean_absolute_difference_as_percent_of_the_mean_size": 29.4, "mean_absolute_difference_in_changes_between_members_as_percent_of_their_mean_size": 66.7}}}, {"quantity": "the saddle's energy from the gas, in eV", "methods_and_checks": ["Plane-wave PAW DFT on slabs in the DFT code, with no zero-point terms. A learned potential proposed the structures, r²SCAN+rVV10 converged them, and any other method is a single point on those. This sort of step missed our check against measurements. Against 2 measured activation energies of water's and methanol's sticking on Si(001), with zero-point terms added, r²SCAN+rVV10 was off by 0.45 eV on average (123% of their mean size), and too low in each. On the same structures the error was 0.27 eV (74%) in HSE06-D3(BJ), 0.33 eV (92%) in rev-vdW-DF2, 0.15 eV (40%) in RPBE. An apparent activation energy of sticking is only a rough measure of the saddle's energy from the gas. No precursor was checked. RPBE has no dispersion term, so can put a state that dispersion binds, as it does a large adsorbed molecule, far too high. The methods' agreement is therefore also counted without it."], "members": [{"member": "H₂", "r²SCAN+rVV10": -0.26, "HSE06-D3(BJ)": -0.29, "rev-vdW-DF2": -0.2, "RPBE": -0.01, "ωB97M-V": -0.15}, {"member": "MeOH", "r²SCAN+rVV10": -1.55, "HSE06-D3(BJ)": -1.53, "rev-vdW-DF2": -1.41, "RPBE": -0.87, "ωB97M-V": -1.47}, {"member": "N₂H₄", "r²SCAN+rVV10": -2.61, "HSE06-D3(BJ)": -2.56, "rev-vdW-DF2": -2.46, "RPBE": -1.7, "ωB97M-V": -2.43}], "agreement": {"margin": 0.03, "all methods but RPBE": {"on_each_member's_sign": {"agree": 3, "disagree": 0}, "on_each_pair's_order": {"agree": 3, "disagree": 0}}, "all methods": {"on_each_member's_sign": {"agree": 2, "disagree": 0, "too_close_to_tell": 1}, "on_each_pair's_order": {"agree": 3, "disagree": 0}}, "HSE06-D3(BJ) against r²SCAN+rVV10": {"on_each_member's_sign": {"agree": 3, "disagree": 0}, "on_each_pair's_order": {"agree": 3, "disagree": 0}, "mean_difference": 0.0133, "mean_absolute_difference_as_percent_of_the_mean_size": 2.3, "mean_absolute_difference_in_changes_between_members_as_percent_of_their_mean_size": 3.4}, "rev-vdW-DF2 against r²SCAN+rVV10": {"on_each_member's_sign": {"agree": 3, "disagree": 0}, "on_each_pair's_order": {"agree": 3, "disagree": 0}, "mean_difference": 0.117, "mean_absolute_difference_as_percent_of_the_mean_size": 7.9, "mean_absolute_difference_in_changes_between_members_as_percent_of_their_mean_size": 3.8}, "ωB97M-V against r²SCAN+rVV10": {"on_each_member's_sign": {"agree": 3, "disagree": 0}, "on_each_pair's_order": {"agree": 3, "disagree": 0}, "mean_difference": 0.123, "mean_absolute_difference_as_percent_of_the_mean_size": 8.4, "mean_absolute_difference_in_changes_between_members_as_percent_of_their_mean_size": 4.3}, "RPBE against r²SCAN+rVV10": {"on_each_member's_sign": {"agree": 2, "disagree": 0, "too_close_to_tell": 1}, "on_each_pair's_order": {"agree": 3, "disagree": 0}, "mean_difference": 0.613, "mean_absolute_difference_as_percent_of_the_mean_size": 41.6, "mean_absolute_difference_in_changes_between_members_as_percent_of_their_mean_size": 28.1}}}, {"quantity": "the adsorption energy, in eV", "methods_and_checks": ["Plane-wave PAW DFT on slabs in the DFT code, with no zero-point terms. A learned potential proposed the structures, r²SCAN+rVV10 converged them, and any other method is a single point on those. This sort of step missed our check against measurements. Against 2 measured activation energies of water's and methanol's sticking on Si(001), with zero-point terms added, r²SCAN+rVV10 was off by 0.45 eV on average (123% of their mean size), and too low in each. On the same structures the error was 0.27 eV (74%) in HSE06-D3(BJ), 0.33 eV (92%) in rev-vdW-DF2, 0.15 eV (40%) in RPBE. An apparent activation energy of sticking is only a rough measure of the saddle's energy from the gas. No precursor was checked. RPBE has no dispersion term, so can put a state that dispersion binds, as it does a large adsorbed molecule, far too high. The methods' agreement is therefore also counted without it."], "members": [{"member": "H₂", "r²SCAN+rVV10": -0.28, "HSE06-D3(BJ)": -0.32, "rev-vdW-DF2": -0.22, "RPBE": -0.06, "ωB97M-V": -0.27}, {"member": "MeOH", "r²SCAN+rVV10": -1.63, "HSE06-D3(BJ)": -1.6, "rev-vdW-DF2": -1.47, "RPBE": -0.93, "ωB97M-V": -1.62}, {"member": "N₂H₄", "r²SCAN+rVV10": -2.67, "HSE06-D3(BJ)": -2.65, "rev-vdW-DF2": -2.52, "RPBE": -1.77, "ωB97M-V": -2.57}], "agreement": {"margin": 0.03, "all methods but RPBE": {"on_each_member's_sign": {"agree": 3, "disagree": 0}, "on_each_pair's_order": {"agree": 3, "disagree": 0}}, "all methods": {"on_each_member's_sign": {"agree": 3, "disagree": 0}, "on_each_pair's_order": {"agree": 3, "disagree": 0}}, "HSE06-D3(BJ) against r²SCAN+rVV10": {"on_each_member's_sign": {"agree": 3, "disagree": 0}, "on_each_pair's_order": {"agree": 3, "disagree": 0}, "mean_difference": 0.00333, "mean_absolute_difference_as_percent_of_the_mean_size": 2.0, "mean_absolute_difference_in_changes_between_members_as_percent_of_their_mean_size": 2.9}, "rev-vdW-DF2 against r²SCAN+rVV10": {"on_each_member's_sign": {"agree": 3, "disagree": 0}, "on_each_pair's_order": {"agree": 3, "disagree": 0}, "mean_difference": 0.123, "mean_absolute_difference_as_percent_of_the_mean_size": 8.1, "mean_absolute_difference_in_changes_between_members_as_percent_of_their_mean_size": 4.2}, "ωB97M-V against r²SCAN+rVV10": {"on_each_member's_sign": {"agree": 3, "disagree": 0}, "on_each_pair's_order": {"agree": 3, "disagree": 0}, "mean_difference": 0.04, "mean_absolute_difference_as_percent_of_the_mean_size": 2.6, "mean_absolute_difference_in_changes_between_members_as_percent_of_their_mean_size": 3.8}, "RPBE against r²SCAN+rVV10": {"on_each_member's_sign": {"agree": 3, "disagree": 0}, "on_each_pair's_order": {"agree": 3, "disagree": 0}, "mean_difference": 0.607, "mean_absolute_difference_as_percent_of_the_mean_size": 39.7, "mean_absolute_difference_in_changes_between_members_as_percent_of_their_mean_size": 28.5}}}, {"quantity": "the reaction energy, in eV", "methods_and_checks": ["Plane-wave PAW DFT on slabs in the DFT code, with no zero-point terms. A learned potential proposed the structures, r²SCAN+rVV10 converged them, and any other method is a single point on those. This sort of step missed our check against measurements. Against 2 measured activation energies of water's and methanol's sticking on Si(001), with zero-point terms added, r²SCAN+rVV10 was off by 0.45 eV on average (123% of their mean size), and too low in each. On the same structures the error was 0.27 eV (74%) in HSE06-D3(BJ), 0.33 eV (92%) in rev-vdW-DF2, 0.15 eV (40%) in RPBE. An apparent activation energy of sticking is only a rough measure of the saddle's energy from the gas. No precursor was checked. RPBE has no dispersion term, so can put a state that dispersion binds, as it does a large adsorbed molecule, far too high. The methods' agreement is therefore also counted without it."], "members": [{"member": "H₂", "r²SCAN+rVV10": -1.7, "HSE06-D3(BJ)": -1.81, "rev-vdW-DF2": -1.56, "RPBE": -1.41, "ωB97M-V": -1.75}, {"member": "MeOH", "r²SCAN+rVV10": -3.12, "HSE06-D3(BJ)": -3.11, "rev-vdW-DF2": -2.9, "RPBE": -2.39, "ωB97M-V": -3.11}, {"member": "N₂H₄", "r²SCAN+rVV10": -3.69, "HSE06-D3(BJ)": -3.7, "rev-vdW-DF2": -3.44, "RPBE": -2.76, "ωB97M-V": -3.68}], "agreement": {"margin": 0.03, "all methods but RPBE": {"on_each_member's_sign": {"agree": 3, "disagree": 0}, "on_each_pair's_order": {"agree": 3, "disagree": 0}}, "all methods": {"on_each_member's_sign": {"agree": 3, "disagree": 0}, "on_each_pair's_order": {"agree": 3, "disagree": 0}}, "HSE06-D3(BJ) against r²SCAN+rVV10": {"on_each_member's_sign": {"agree": 3, "disagree": 0}, "on_each_pair's_order": {"agree": 3, "disagree": 0}, "mean_difference": -0.0367, "mean_absolute_difference_as_percent_of_the_mean_size": 1.5, "mean_absolute_difference_in_changes_between_members_as_percent_of_their_mean_size": 6.0}, "rev-vdW-DF2 against r²SCAN+rVV10": {"on_each_member's_sign": {"agree": 3, "disagree": 0}, "on_each_pair's_order": {"agree": 3, "disagree": 0}, "mean_difference": 0.203, "mean_absolute_difference_as_percent_of_the_mean_size": 7.2, "mean_absolute_difference_in_changes_between_members_as_percent_of_their_mean_size": 5.5}, "ωB97M-V against r²SCAN+rVV10": {"on_each_member's_sign": {"agree": 3, "disagree": 0}, "on_each_pair's_order": {"agree": 3, "disagree": 0}, "mean_difference": -0.01, "mean_absolute_difference_as_percent_of_the_mean_size": 0.8, "mean_absolute_difference_in_changes_between_members_as_percent_of_their_mean_size": 3.0}, "RPBE against r²SCAN+rVV10": {"on_each_member's_sign": {"agree": 3, "disagree": 0}, "on_each_pair's_order": {"agree": 3, "disagree": 0}, "mean_difference": 0.65, "mean_absolute_difference_as_percent_of_the_mean_size": 22.9, "mean_absolute_difference_in_changes_between_members_as_percent_of_their_mean_size": 32.2}}}]}